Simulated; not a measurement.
{"formula": "NiPdPt2", "space_group": "P4/mmm", "property": "magnetic moments under pressure", "method": {"name": "r²SCAN, from cells of slightly less and more volume with the shape and atoms relaxed, at 0 K", "program": "dft", "known_error": "In our tests of r²SCAN on three strongly magnetic metals, the net moment's fall with pressure was within 12% of the measured one in two of them, but three times too small in YFe₂, and in 29 crystals whose d ln m/d ln V was 1 or more, another meta-GGA found no magnetic order in half, and typically differed by a factor of two in the rest."}, "notes": ["The values leave out spin–orbit coupling.", "The remaining notes are on the crystal's structure and ground state.", "r²SCAN can give a metal moments that are too large, or that the real one lacks, and can choose the wrong order."], "structure": {"cell": {"a": 2.739, "c": 7.534}, "sites": [["Ni", "1a", 0, 0, 0], ["Pd", "1b", 0, 0, 0.5], ["Pt", "2h", 0.5, 0.5, 0.2294]], "relaxed_in": "r²SCAN", "starting_structure": "a calculated one from the Alexandria database"}, "values": {"log_moment_slope_with_log_volume": 0.51, "hydrostatic_bulk_modulus_GPa": 229}, "ground_state": {"method": "r²SCAN", "program": "dft", "energy_above_hull_meV_per_atom": 0, "magnetic_order": "ferromagnetic"}, "notes_on_the_results": {"notes": ["With 2% less and more volume (steps of 0.02 in ln V), and the shape and atoms relaxed, in the same magnetic order, the pressure changes by +4.82 and −4.33 GPa, which is a bulk modulus of 229 GPa. Each 1% of volume changes a by 0.31% and c by 0.38%.", "The integral of the spin density's size, which is 0.58 μB per atom, changes by −1.06% when squeezed and by +0.98% when stretched, so d ln m/d ln V is 0.51. The net moment changes by −0.017 and +0.016 μB per formula unit."]}, "run_times": {"this_property": ["r²SCAN relaxation in a fixed cell, 5 runs (4 atoms, 3,468 k-points, spin-polarised): from 12 s (1 step) to 20 s (3 steps) on 16 vCPUs (AMD EPYC), summing to 76 s."]}}